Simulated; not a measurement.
{"formula": "Fe3Si", "space_group": "Fm-3m", "property": "a calculation that gave no result", "of": {"calculation": "a search for hops in a learned potential", "settings": {"ion": "Fe", "by": "interstitial"}}, "method": {"name": "a search for hops in a learned potential, for the crystal as relaxed in r²SCAN", "program": "UPET 0.3.1, and the DFT code"}, "notes": ["The remaining notes are on the crystal's structure and ground state.", "A real form can lie above another if it is made at high pressure or temperature. DFT can also misrank two forms, as r²SCAN puts rutile above anatase, and hcp Co above bcc.", "r²SCAN puts the magnetic metals Cr, Fe and Co too low in energy beside many of their compounds, so one that has been made can seem unstable, most of all where that element is among its competing phases.", "r²SCAN can give a metal moments that are too large, or that the real one lacks, and can choose the wrong order."], "structure": {"cell": {"a": 5.621}, "sites": [["Fe", "4a", 0, 0, 0], ["Fe", "8c", 0.25, 0.25, 0.25], ["Si", "4b", 0.5, 0.5, 0.5]], "relaxed_in": "r²SCAN", "starting_structure": "a measured one from the Crystallography Open Database"}, "ground_state": {"method": "r²SCAN", "program": "dft", "energy_above_hull_meV_per_atom": 15, "magnetic_order": "ferromagnetic"}, "notes_on_the_results": {"notes": ["No barrier is given for interstitial Fe, since the search in the learned potential failed to reach the saddle of a hop that may decide the barrier. So DFT had no sound path to calculate. The search ran in the learned potential PET-OMat, in a supercell of 64 atoms that repeats every 9.7 Å, with the crystal's lattice held. The interstitial and its saddles were then relaxed again in a cell of 256 atoms (15.9 Å), whose energies are given. The interstitial can rest in several forms. Form A is a pair of Fe atoms 2.02 Å apart that share one Fe1 site. Form B, which is 0.11 eV higher, is a pair of Fe atoms 1.95 Å apart that share one Fe2 site. Energies are counted from the interstitial's lowest form. The interstitial's lowest hops are one from form A to form A, in which 3 atoms move together, by 1.96, 1.01 and 1.01 Å, with its saddle at 0.12 eV (0.67 in the smaller cell); one from form B to form B, in which the interstitial only turns in place, 2 atoms moving by 1.09 and 0.86 Å, at 0.34 eV (0.61 in the smaller cell); one from form B to form B, in which 3 atoms move together, by 1.43, 0.97 and 0.97 Å, at 0.35 eV (0.61 in the smaller cell); one from form B to form B, in which 3 atoms move together, by 1.67, 0.98 and 0.97 Å, at 0.35 eV (0.61 in the smaller cell); one from form A to form B, in which 3 atoms move together, by 1.05, 1.01 and 0.97 Å, at 0.36 eV (0.55 in the smaller cell). Of 17 candidate hops, 7 were followed to a saddle, and 1 of those proved to be several hops in a row. As the potential relaxes them, without DFT, the hops that it followed to a saddle cross the crystal along ⟨110⟩ at 0.12 eV, which fails a check and may be far off. That figure doesn't count as a value. Halfway along, and roughly relaxed by the potential in the smaller cell, one hop whose saddle wasn't reached lies at 0.61 eV. The search broke down there, so that is no result. Its band had its highest image at 55.17 eV when given up, which is no result either. Every barrier, place, length and energy here, but the perfect crystal's, comes from structures that the learned potential relaxed and DFT didn't. Fixed settings of the search for hops, unless a run says otherwise: BFGS relaxes the defect's forms to 0.015 eV/Å or for 150 steps, whichever comes first. A band starts with 5 to 9 images between its ends, and has springs of 1 eV/Å² and the improved tangent. FIRE moves it to 0.3 eV/Å or for 25 steps, and then, with its top image climbing and looser limits for the others, to 0.04 eV/Å or for 80 steps. A band that passes a resting place is split there. A top image that hasn't settled is then moved on its own, by BFGS. A hop is given up if its ends relax to other places, if over 0.12 eV/Å is left on its top image, or if an atom jumps over 2.2 Å between images. In a larger cell BFGS relaxes each form and saddle to 0.01 eV/Å or for 110 steps, with a saddle kept from moving along its band. Any band still running 120 minutes into the search is stopped, and so is any relaxation at 180 minutes. Within one search, any second potential only recalculates the energies, with no atom moved, and its figures aren't given here.", "The remaining notes are on the crystal's structure and ground state.", "The crystal lies 15 meV per atom above another structure of this formula, one from our own calculations in space group Pm-3n."]}, "run_times": {"this_calculation": ["The learned potential PET-OMat, relaxations and nudged elastic bands for an interstitial's hops (65 atoms, at least 7 paths, minima and saddles relaxed again with 257 atoms): 7.0 min on 16 vCPUs (AMD EPYC)."]}}